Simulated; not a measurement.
{"formula": "Cu5O4(PO4)2", "space_group": "P-1", "property": "Bader charges", "method": {"name": "r²SCAN, with Bader's analysis of the density", "program": "our DFT code", "known_error": "In our tests on over 100 crystals, our DFT code's and VASP's mean charges of an element differed by 0.01 e in the median, and by about 0.3 e at most, in perchlorates, where our DFT code's match a calculation with all the electrons."}, "notes": ["Sites are numbered by element in the order of the structure's list, and are given only where an element's atoms differ by 0.05 e or more.", "A Bader charge is not an oxidation state: in a salt it's usually smaller, and in an alloy it also counts how the atoms share the space.", "Our own script averages the atoms' charges, and gives any maximum of the density on a bond between two like atoms of a non-metal or metalloid to those atoms.", "The remaining notes are on the crystal's structure and ground state.", "r²SCAN can choose the wrong magnetic order, or give one to a crystal that really has none."], "caution": "The crystal's structure or ground state is in some doubt; see the notes after the results.", "structure": {"cell": {"a": 4.506, "b": 5.835, "c": 8.141, "alpha": 75.49, "beta": 85.38, "gamma": 85.5}, "sites": [["Cu", "1a", 0, 0, 0], ["Cu", "1b", 0, 0, 0.5], ["Cu", "1c", 0, 0.5, 0], ["Cu", "2i", 0.0576, 0.5439, 0.3286], ["P", "2i", 0.4947, 0.1676, 0.2329], ["O", "2i", 0.1192, 0.2843, 0.8652], ["O", "2i", 0.1569, 0.3174, 0.5198], ["O", "2i", 0.3007, 0.41, 0.1778], ["O", "2i", 0.276, 0.9737, 0.3005], ["O", "2i", 0.2891, 0.7979, 0.6428], ["O", "2i", 0.3436, 0.8476, 0.9374]], "relaxed_in": "r²SCAN", "starting_structure": "a calculated one from the Alexandria database"}, "values": {"mean_charges_e": {"Cu": 1.37, "P": 3.86, "O": -1.22}, "charges_of_unlike_sites_e": {"Cu1": 1.37, "Cu2": 1.51, "Cu3": 1.24, "Cu4": 1.37, "O1": -0.89, "O2": -0.83, "O3": -1.33, "O4": -1.43, "O5": -1.44, "O6": -1.37}, "mean_basin_volumes_Å3": {"Cu": 9.2, "P": 2.8, "O": 12.9}}, "ground_state": {"method": "r²SCAN", "program": "our DFT code", "energy_above_hull_meV_per_atom": 92, "magnetic_order": "antiferromagnetic"}, "notes_on_the_results": {"notes": ["The remaining notes are on the crystal's structure and ground state.", "Without a U, the gap in r²SCAN of a compound with moments on an open d shell can be several times too narrow."]}, "run_times": {"this_property": ["Our DFT code, r²SCAN single point with Bader charges (38 atoms, 96 k-points, spin-polarised): 2.0 min on 16 vCPUs (Intel Xeon)."]}}